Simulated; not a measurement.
{"formula": "GeO2", "space_group": "P4_2/mnm", "property": "a dopant's or impurity's charge states, levels and formation energy", "of": {"defect": "interstitial Co"}, "series": ["Guests between the atoms in GeO2 (P4_2/mnm)", "Co between the atoms in different crystals"], "results": {"r²SCAN": {"method": {"name": "r²SCAN supercell at one k-point, searched from several starting structures in PBEsol, corrected for its size, and set against HSE06's band edges, with the energies of the states that are stable or nearly so from a larger supercell of 234 atoms", "program": "VASP 6.6.1 for the supercells and the alignment of the band edges, and our DFT code for the host's permittivities, gap in HSE06 and competing phases, with our own scripts for the search, the relaxations and the size correction", "known_error": "As it's run here, against 10 measured levels of interstitials (all in Si or Ge), this method was 0.08 eV off on average, or 7% of the gap (18% at worst), where guessing mid-gap is 27% off. Any that it didn't find in the gap (2) count as at its edge. That passed our mark. The tests of the method as it's run here weren't blind: the calculation, and our rules for which values count, were refined after results on those cases had been seen, though nothing was fitted to them. Formation energies were checked only for 8 interstitial 3d metals in Si, and were 0.43 eV (16%) from measured ones on average, and mostly too low.", "formation_energies": "They are VASP's, all lowered by 0.31 eV, which is our DFT code's difference from it on single points at a charge of +2, each with its own elements. That is because VASP's PAW files here are lighter. The codes' difference can change with the guest's valence and bonds, so at another charge most of that shift may not apply."}, "values": {"host_band_gap_in_HSE06_eV": 3.76, "stable_charges": [3, 2, 1, 0], "further_charges_may_be_stable": true, "transition_levels": [{"charges": "+3/+2", "above_valence_band_eV": 1.72, "below_conduction_band_eV": 2.03}, {"charges": "+2/+1", "above_valence_band_eV": 2.88, "below_conduction_band_eV": 0.87}, {"charges": "+1/0", "above_valence_band_eV": null, "below_conduction_band_eV": null}], "formation_energy_with_fermi_level_at_valence_band_top_eV": {"+3": -3.54, "+2": -1.82, "+1": 1.07, "0": null}, "formation_energy_with_fermi_level_in_mid_gap_eV": 1.94, "growth_for_these_energies": {"favours_the_defect": "most", "chemical_potentials_from_elements_at_0_K_eV": {"Co": 0.0}, "in_equilibrium_with": ["elemental Co"]}, "unpaired_electrons": {"+3": 0, "+2": 1, "+1": 2}, "capture_of_a_carrier": {"charge_before": 3, "captures": "electron", "zero_phonon_line_eV": 2.03, "relaxation_energy_eV": 1.17, "mean_phonon_energy_meV": 72, "huang_rhys_factor": 16.3, "classical_barrier_to_nonradiative_capture_eV": 0.16, "emission_peak_if_radiative_eV": 0.86, "emission_width_at_300_K_eV": 0.73}}, "bader_charges": {"method": "Bader's partition of r²SCAN's density in our DFT code, on VASP's structures and spins, in units of e. They are usually much smaller than formal charges.", "by_the_cell's_charge": {"+3": {"guest": 1.42, "nearest_neighbours": [{"element": "O", "count": 6, "mean_charge": -1.21, "in_the_perfect_crystal": -1.3}]}, "+2": {"guest": 1.14, "nearest_neighbours": [{"element": "O", "count": 6, "mean_charge": -1.26, "in_the_perfect_crystal": -1.3}]}, "+1": {"guest": 0.9, "nearest_neighbours": [{"element": "Ge", "count": 1, "mean_charge": 2.31, "in_the_perfect_crystal": 2.61}, {"element": "O", "count": 6, "mean_charge": -1.29, "in_the_perfect_crystal": -1.3}]}}}, "second_code": {"method": "Our DFT code repeated the stable states in r²SCAN as single points on VASP's structures and spins, with its own PAW files and its own energies of the elements. It then searched each for a lower electronic state, with the spin free and the atoms held. The structures, the band edges, any change in a larger supercell and any hydrogen-like estimate are taken from the first calculation, so those aren't checked.", "levels_above_valence_band": {"(+3/+2)": {"VASP_eV": 1.72, "dft_eV": 1.8, "difference_as_percent_of_the_gap": 2.2}, "(+2/+1)": {"VASP_eV": 2.88, "dft_eV": 2.94, "difference_as_percent_of_the_gap": 1.4}}, "formation_energy_from_the_elements_in_mid_gap": {"dft_eV": 1.94, "difference_as_percent": -13.7}, "search_by_charge": {"+3": "It found no state more than 0.05 eV lower.", "+2": "It found no state more than 0.05 eV lower.", "+1": "It found no state more than 0.05 eV lower."}}, "g0w0": {"method": "Our DFT code ran G₀W₀ from r²SCAN, without spin–orbit coupling, on the host's own cell, with a k-mesh of 5×3×3, and on the defect's closed shells, with the supercell's 96 sites and one k-point. A closed shell's quasiparticle gives the level with the atoms held, and our own code corrects that for the cell's size, taking its charge as a point. VASP's energy of the relaxation that follows is added where an electron leaves, and subtracted where one arrives. A level that takes several electrons at once is the mean of its steps. These levels weren't converged in the cell's size or checked against measurements, and a d or f level can depend strongly on the functional from which G₀W₀ starts.", "host's_gap_eV": 4.47, "levels": {"(+3/+2)": {"r²SCAN's_level_as_percent_of_HSE06's_gap": 46, "G₀W₀'s_level_above_its_valence_band_eV": 1.81, "as_percent_of_its_gap": 40, "steps": [{"from_charge": 3, "to_charge": 2, "G₀W₀'s_level_with_the_atoms_held_eV": 3.02, "r²SCAN's_relaxation_energy_eV": 1.17, "change_in_a_larger_supercell_eV": -0.04}]}}}}, "HSE06": {"method": {"name": "HSE06 supercell at one k-point, with the atoms relaxed from where r²SCAN left them after a search in PBEsol, and also from where the other hybrid did, and corrected for its size, with r²SCAN's changes of energy in a larger supercell of 234 atoms", "program": "Our DFT code, after the semilocal runs in VASP 6.6.1, with our own scripts for the search, the relaxations and the size correction", "known_error": "As it's run here, against 9 measured levels of interstitials (all in Si or Ge), this method was 0.13 eV off on average, or 12% of the gap (28% at worst), where guessing mid-gap is 26% off. Any that it didn't find in the gap (2) count as at its edge. That missed our pass mark, since it lacked over a fifth of the levels. It gave no value for 1 more. The tests of the method as it's run here weren't blind: the calculation, and our rules for which values count, were refined after results on those cases had been seen, though nothing was fitted to them."}, "values": {"host_band_gap_eV": 3.78, "stable_charges": [3, 2, 1, 0], "further_charges_may_be_stable": true, "transition_levels": [{"charges": "+3/+2", "above_valence_band_eV": 1.45, "below_conduction_band_eV": 2.33}, {"charges": "+2/+1", "above_valence_band_eV": 2.99, "below_conduction_band_eV": 0.79}, {"charges": "+1/0", "above_valence_band_eV": null, "below_conduction_band_eV": null}], "capture_of_a_carrier": {"charge_before": 3, "captures": "electron", "zero_phonon_line_eV": 2.33, "relaxation_energy_eV": 1.33, "mean_phonon_energy_meV": 76, "huang_rhys_factor": 17.4, "classical_barrier_to_nonradiative_capture_eV": 0.19, "emission_peak_if_radiative_eV": 1.0, "emission_width_at_300_K_eV": 0.79}}}, "DD-RSH-CAM": {"method": {"name": "DD-RSH-CAM supercell at one k-point, with the atoms relaxed from where r²SCAN left them after a search in PBEsol, and also from where the other hybrid did, and corrected for its size, with r²SCAN's changes of energy in a larger supercell of 234 atoms", "program": "Our DFT code, after the semilocal runs in VASP 6.6.1, with our own scripts for the search, the relaxations and the size correction", "known_error": "As it's run here, against 9 measured levels of interstitials (all in Si or Ge), this method was 0.23 eV off on average, or 20% of the gap (54% at worst), and mostly too high, where guessing mid-gap is 26% off. Any that it didn't find in the gap (2) count as at its edge. That missed our pass mark, since it lacked over a fifth of the levels. It gave no value for 1 more. The tests of the method as it's run here weren't blind: the calculation, and our rules for which values count, were refined after results on those cases had been seen, though nothing was fitted to them."}, "values": {"host_band_gap_eV": 5.19, "stable_charges": [3, 2, 1, 0], "further_charges_may_be_stable": true, "transition_levels": [{"charges": "+3/+2", "above_valence_band_eV": 1.24, "below_conduction_band_eV": 3.96}, {"charges": "+2/+1", "above_valence_band_eV": 4.66, "below_conduction_band_eV": 0.53}, {"charges": "+1/0", "above_valence_band_eV": null, "below_conduction_band_eV": null}]}}}, "formation_energy_from_the_elements_in_mid_gap": {"about": "The guest comes from its element at 0 K, and any atom that it replaces returns to its own, so no compound limits their chemical potentials. The Fermi level is in the middle of HSE06's gap, and each method has its own lowest charge there. The elements have r²SCAN's structures and magnetic orders in each method, but for weak moments and moves worth under 0.05 eV, and any change that r²SCAN found in a larger supercell is added in each. Unless it's noted otherwise, the r²SCAN and rev-vdW-DF2 values are VASP's, shifted by our DFT code's difference from it on single points in r²SCAN. The HSE06 value comes from the same code and supercells as its levels, with no dispersion forces. The rev-vdW-DF2 value comes from single points in VASP on r²SCAN's structures and spins, at each charge within 0.5 eV of the lowest in r²SCAN. HSE06's and rev-vdW-DF2's formation energies haven't been checked against measurements. The charge in mid-gap is +2 in r²SCAN, +2 in HSE06, +3 in rev-vdW-DF2. HSE06's value rests on elemental Co, and a hybrid is poorly suited to a magnetic metal. The shift of VASP's values is 0.31 eV downwards.", "r²SCAN": {"program": "VASP, shifted towards our DFT code", "charge": 2, "energy_eV": 1.94}, "HSE06": {"program": "our DFT code", "charge": 2, "energy_eV": 1.19, "by_charge_with_fermi_level_at_valence_band_top_eV": {"+3": -4.04, "+2": -2.59, "+1": 0.4}}, "rev-vdW-DF2": {"program": "VASP, shifted towards our DFT code", "charge": 3, "energy_eV": 2.19}, "agreement": {"on_the_sign": "they agree", "spread_eV": 1.0, "spread_as_percent_of_the_mean_size": 56}}, "explaining_quantities": {"about": "These are for the first supercell, and the charges that came out stable, except those whose energy is only an estimate. Each functional relaxes from the last one's structure, and stops once it's predicted to gain under 8 meV more (16 in r²SCAN, after its first step), so distances may be a few hundredths of an Å off its own minimum, or still the last one's. One k-point can split bonds that should be equal, by as much as 6% for a soft centre in a narrow gap, and so a splitting of that size doesn't show a real distortion. A guest's move off its site may be false too. Orbitals are Kohn–Sham ones at the supercell's one k-point, which misses the band edges, and count from that functional's own valence-band top with no correction for the cell's charge, so they aren't transition levels. The nearest atoms needn't all be bonded.", "host_band_edges_on_r²SCAN's_structure_with_the_mean_potentials_aligned": {"r²SCAN": {"valence_band_top_eV": 0.0, "conduction_band_bottom_eV": 2.48}, "HSE06": {"valence_band_top_eV": -0.94, "conduction_band_bottom_eV": 2.82}}, "host_static_permittivity_in_r²SCAN_principal_values": [10.5, 14.3, 14.3], "r²SCAN": {"moments_and_shares": "within VASP's atomic spheres", "by_charge": {"+3": {"nearest_atoms_Å": {"O": [1.8, 1.8, 1.93, 1.93, 1.93, 1.93]}, "largest_move_of_a_host_atom_Å": 0.29, "the_cell's_moment_μB": 0, "highest_filled_orbital": {"eV": -0.29, "percent_on_the_guest": 3}, "lowest_empty_orbital": {"eV": 1.88, "percent_on_the_guest": 71}}, "+2": {"nearest_atoms_Å": {"O": [1.81, 1.81, 2.05, 2.05, 2.05, 2.05]}, "largest_move_of_a_host_atom_Å": 0.24, "the_cell's_moment_μB": 1, "moment_on_the_guest_μB": 0.93, "highest_filled_orbital": {"eV": 1.26, "percent_on_the_guest": 73}, "lowest_empty_orbital": {"eV": 2.86, "percent_on_the_guest": 62}}, "+1": {"nearest_atoms_Å": {"O": [1.86, 1.93, 2.05, 2.05, 2.25, 2.25], "Ge": [2.16]}, "largest_move_of_a_host_atom_Å": 0.4, "the_cell's_moment_μB": 2, "moment_on_the_guest_μB": 1.89, "highest_filled_orbital": {"eV": 2.03, "percent_on_the_guest": 91}, "lowest_empty_orbital": {"eV": 3.44, "percent_on_the_guest": 3}}}}, "HSE06": {"moments_and_shares": "Hirshfeld's and Voronoi's, in our DFT code", "by_charge": {"+3": {"nearest_atoms_Å": {"O": [1.79, 1.79, 1.92, 1.92, 1.92, 1.92]}, "largest_move_of_a_host_atom_Å": 0.3, "the_cell's_moment_μB": 0, "highest_filled_orbital": {"eV": -0.3, "percent_on_the_guest": 0}, "lowest_empty_orbital": {"eV": 3.8, "percent_on_the_guest": 65}}, "+2": {"nearest_atoms_Å": {"O": [1.8, 1.8, 2.05, 2.05, 2.05, 2.05]}, "largest_move_of_a_host_atom_Å": 0.27, "the_cell's_moment_μB": 1, "moment_on_the_guest_μB": 0.9, "highest_filled_orbital": {"eV": 0.76, "percent_on_the_guest": 57}, "lowest_empty_orbital": {"eV": 4.66, "percent_on_the_guest": 10}}, "+1": {"nearest_atoms_Å": {"O": [1.85, 1.94, 2.02, 2.02], "Ge": [2.16]}, "largest_move_of_a_host_atom_Å": 0.39, "the_cell's_moment_μB": 2, "moment_on_the_guest_μB": 1.96, "highest_filled_orbital": {"eV": 1.59, "percent_on_the_guest": 58}, "lowest_empty_orbital": {"eV": 4.79, "percent_on_the_guest": 2}}}}, "DD-RSH-CAM": {"moments_and_shares": "Hirshfeld's and Voronoi's, in our DFT code", "by_charge": {"+3": {"nearest_atoms_Å": {"O": [1.79, 1.79, 1.92, 1.92, 1.92, 1.92]}, "largest_move_of_a_host_atom_Å": 0.31, "the_cell's_moment_μB": 0, "highest_filled_orbital": {"eV": -0.3, "percent_on_the_guest": 0}, "lowest_empty_orbital": {"eV": 6.19, "percent_on_the_guest": 3}}, "+2": {"nearest_atoms_Å": {"O": [1.86, 1.86, 2.08, 2.08, 2.08, 2.08]}, "largest_move_of_a_host_atom_Å": 0.31, "the_cell's_moment_μB": 3, "moment_on_the_guest_μB": 2.69, "highest_filled_orbital": {"eV": 0.07, "percent_on_the_guest": 21}, "lowest_empty_orbital": {"eV": 6.28, "percent_on_the_guest": 1}}, "+1": {"nearest_atoms_Å": {"O": [1.84, 1.94, 1.98, 1.98], "Ge": [2.23]}, "largest_move_of_a_host_atom_Å": 0.5, "the_cell's_moment_μB": 2, "moment_on_the_guest_μB": 2.43, "highest_filled_orbital": {"eV": 2.36, "percent_on_the_guest": 23}, "lowest_empty_orbital": {"eV": 6.21, "percent_on_the_guest": 2}}}}}, "structure": {"host": {"relaxed_in": "r²SCAN", "relaxed_by": "our DFT code", "cell": {"a": 4.412, "c": 2.87}, "sites": [["Ge", "2a", 0, 0, 0], ["O", "4f", 0.3061, 0.3061, 0]], "starting_structure": "a measured one from the Crystallography Open Database"}, "defect_in_r²SCAN": {"supercell_vectors_Å": [[0.0, 8.823, -5.74], [8.823, 0.0, -5.74], [-8.823, 0.0, -5.74]], "the_16_nearest_atoms_from_the_guest_by_charge_Å": {"+3": [["O", -0.98, 1.51, 0.0], ["O", 0.98, -1.51, 0.0], ["O", -1.22, -0.76, 1.29], ["O", -1.22, -0.76, -1.29], ["O", 1.22, 0.75, 1.29], ["O", 1.22, 0.75, -1.29], ["Ge", 2.5, -0.01, 0.0], ["Ge", -2.5, 0.01, 0.0], ["Ge", -0.03, 2.36, 1.47], ["Ge", -0.03, 2.36, -1.47], ["Ge", 0.02, -2.36, 1.46], ["Ge", 0.03, -2.36, -1.47], ["O", 0.87, 3.08, 0.0], ["O", -0.87, -3.08, 0.0], ["O", -0.86, 1.37, 2.84], ["O", 0.86, -1.38, 2.84]], "+2": [["O", -0.97, 1.53, 0.0], ["O", 0.97, -1.53, 0.0], ["O", -1.29, -0.82, 1.36], ["O", 1.29, 0.82, -1.37], ["O", -1.29, -0.82, -1.37], ["O", 1.3, 0.82, 1.37], ["Ge", -2.44, -0.02, 0.0], ["Ge", 2.44, 0.02, 0.0], ["Ge", 0.01, -2.34, 1.46], ["Ge", 0.01, -2.34, -1.46], ["Ge", -0.01, 2.34, 1.47], ["Ge", -0.01, 2.34, -1.47], ["O", 0.88, 3.08, 0.0], ["O", -0.88, -3.09, 0.0], ["O", -0.85, 1.37, 2.85], ["O", -0.85, 1.37, -2.85]], "+1": [["O", -0.69, 1.73, 0.0], ["O", 1.24, -1.48, 0.0], ["O", -1.04, -0.93, 1.5], ["O", -1.05, -0.93, -1.5], ["Ge", -2.16, 0.0, 0.0], ["O", 1.57, 0.83, 1.38], ["O", 1.57, 0.83, -1.38], ["Ge", 2.63, 0.02, 0.0], ["Ge", 0.3, -2.3, 1.47], ["Ge", 0.3, -2.3, -1.47], ["Ge", 0.3, 2.36, 1.45], ["Ge", 0.3, 2.36, -1.45], ["O", -0.57, -3.08, 0.0], ["O", -0.56, 1.39, 2.84], ["O", -0.57, 1.39, -2.85], ["O", -2.81, 0.85, 1.47]]}}}, "notes": {"on all the methods": ["Charges from +3 to +1 were calculated, in a supercell of 96 atoms whose images lie 10.5 Å apart. There, at one mean-value k-point, away from Γ, VASP relaxed 41 defect structures with PBEsol, and then, with r²SCAN, the best at each charge that the defect held. A relaxation stops, often at its first step in the second functional, once it is predicted to gain under 4 meV more in the first or 8 meV in the second (16 after its first step), and that gain is counted. One that runs out of steps may have up to 50 meV left. The size correction (after Kumagai and Oba) uses a static permittivity of 10.5 to 14.3 by axis. Of the structures in PBEsol, 20 began from random places, at charges of +3, +2 and +1. Where PBEsol left other forms near the best there, the lowest few were relaxed in r²SCAN too. Last, two in PBEsol began from the best structure of a nearby charge. That stage found no clearly lower state that is counted.", "No charge more positive than +3 was calculated, though it may reach one, so a level may be missing, and the formation energy too high.", "Only its likeliest places and some random ones were calculated, so a lower one may have been missed.", "A guest that takes a host atom's site, and leaves that atom between the others, can count as this defect too, but the search often misses such forms. The values aren't compared with those of the two as separate defects, which may cost less.", "Only the nearest neighbours are listed, so longer bonds may be left out.", "Every value leaves out spin–orbit coupling, which in r²SCAN hardly changes the host's gap.", "The host was relaxed with its symmetry kept. On a coarser k-mesh that both codes took, VASP's gap with the supercell's PAW files differs from our DFT code's in HSE06 by −0.042 eV (−1.1%), and in DD-RSH-CAM by −0.134 eV (−2.6%). The conduction-band bottom is set by our DFT code's gap, so depths below it from VASP's cells would change by as much against VASP's own.", "DD-RSH-CAM's share of exact exchange comes from the electronic permittivity in r²SCAN, and wasn't made self-consistent. Fitted to the screening in the random-phase approximation on r²SCAN's bands, its inverse range is 1.53 Å⁻¹.", "The search can still miss a lower structure. In 91 settled defects of a random sample, twelve further random starting structures at each charge that they held lowered the least energy at some Fermi level by over 0.1 eV in 11, in r²SCAN's first supercell. The median of those falls was 0.4 eV (17% of the gap), and the largest 1.9 eV. Counting unstable charges too, 27 of 424 states fell by over 0.1 eV. This record's values include no such further random structures.", "To scale any error here, 0.1 eV is 2.7% of this crystal's gap in HSE06. The tests and other runs of ours that the methods' notes cite mostly used earlier builds of the programs."], "on r²SCAN": ["Aligned by the mean electrostatic potential, HSE06's valence-band top lies 0.94 eV below r²SCAN's, and its conduction-band bottom 0.34 eV above r²SCAN's, whose gap is 2.48 eV with the supercell's settings. Unless it is said below, a deep level stays put while those edges move, so its depth changes by that edge's shift.", "With r²SCAN, VASP also relaxed the states that are stable or nearly so in a larger supercell, of 234 atoms whose images lie 13.5 Å apart, and corrected them likewise. That changed their energies by −0.01 eV at +3, −0.05 eV at +2 and −0.14 eV at +1. The results include those changes, while the structures and the relaxation that follows a capture are the first cell's. Any other charge takes the change of the nearest one that was repeated. Counting from the valence-band top, the first cell alone gave (+3/+2) at 1.76 eV; (+2/+1) at 2.97 eV; (+1/0) not settled.", "The level (+1/0) isn't given: a further electron may well be held like the one before it, but this method can't show how deeply. It isn't known whether the defect can turn negative.", "At a charge of +3, it has 6 O at 1.80 to 1.93 Å. At a charge of +2, with one unpaired electron and 84% of the atoms' spin on one Co, it has 6 O at 1.81 to 2.05 Å.", "At a charge of +3 the defect can capture an electron from the conduction-band bottom, which frees 2.03 eV. The atoms then move, by 1.5 amu^½ Å in mass-weighted distance, and give 1.17 eV to phonons, so the emission peaks at 0.86 eV. Of that relaxation, 0.30 eV is the correction for the cell's size, mostly for the ions' polarisation beyond it. The motion and its forces are only those within the cell. By the forces that set off that motion, the phonons' mean energy is 72 meV, and so the Huang–Rhys factor is 16. That makes the band 0.68 eV wide at half its height in the cold, and 0.73 eV at 300 K. The two states' parabolas cross 0.16 eV up, which is the classical barrier to capture without light. Any error in HSE06's gap passes into these energies. Stiff modes rule the phonons' mean energy, so the Huang–Rhys factor is a lower bound. This isn't the light of a transition within Co's own d or f shells, which wasn't calculated. In our tests of an earlier version of this method in GaN, emission peaks were 0.15 to 0.9 eV too low, or 4 to 26% of its gap.", "At a charge of +1 at least one starting structure didn't settle, or moved atoms too far out for this cell, and is left out. Where Co has a partly filled d or f shell, its levels are less sure, since r²SCAN misplaces such a shell.", "These numbers aren't settled, and are only for information. With the Fermi level at the valence-band top, the formation energy came out at 4.80 eV or less at a charge of 0. A bound isn't a run's energy, but that of the next charge with a weakly bound carrier added.", "With the Fermi level less than 1.18 eV above the valence-band top its energy is below zero, so it would form until it had pushed the Fermi level back.", "The size correction reaches 1.8 eV in the first supercell, so the energy at a charge of +3 is less sure. HSE06 often makes so wide a gap too narrow, by a few tenths of an eV or, in the widest, by over 2 eV, so levels may lie further from one edge or both than is given, and one just inside the true gap may be missed. The edges' error also passes into the formation energies of charged states, and of those with a shallow or localised carrier.", "The chemical potentials rest on energies at 0 K in r²SCAN, by our DFT code, of the elements, the host and any competing phases, each relaxed within its symmetry and searched for lower magnetic states in small cells. Those phases were picked from lists of known and predicted crystals by earlier calculations and learned potentials' estimates, so one may have been missed. Unmeasured cells that seem to be only the host with a little of the guest weren't counted."], "on HSE06": ["Our DFT code then relaxed the perfect cell and six of the defect's structures in HSE06, on the same lattice. The perfect cell's atoms moved by up to 0.01 Å, which gained 0.04 eV, and the defect's structures were given the same moves beforehand. The valence-band top and the gap of 3.78 eV are HSE06's by our DFT code for the crystal's own cell, whose atoms were relaxed likewise, but on a k-mesh and with its symmetry kept. That widened the gap by 0.02 eV.", "At each structure's end our DFT code searched for a lower electronic state, with the net spin free. The atoms were held in that search, so it can miss a state that is lower only once they have moved. For the states that count it found none more than 0.03 eV lower.", "At a charge of +2 the defect was also relaxed from the structure and spin that it has in DD-RSH-CAM, which gave no clearly lower state that it holds tightly. At a charge of +1 the defect was also relaxed from the structure and spin that it has in DD-RSH-CAM, which gave no clearly lower state that it holds tightly.", "With r²SCAN, VASP also relaxed the states that are stable or nearly so in a larger supercell, of 234 atoms whose images lie 13.5 Å apart, and corrected them likewise. That changed their energies by −0.01 eV at +3, −0.05 eV at +2 and −0.14 eV at +1. HSE06 wasn't run in that cell, and its energies at those charges are given the same changes. Any other charge takes the change of the nearest one that was repeated.", "As the Fermi level rises through the gap, the defect's charge goes from +3 to +2, then +1, then 0. (+3/+2) lies 1.45 eV above the valence-band top and 2.33 eV below the conduction-band bottom. (+2/+1) lies 2.99 eV above the valence-band top and 0.79 eV below the conduction-band bottom. (+1/0) isn't settled: at a charge of 0, a further electron may well be held like the one before it, but this method can't show by how much. It isn't known whether the defect can turn negative.", "Counting from the valence-band top, the study from r²SCAN's energies, in HSE06's gap of 3.76 eV on r²SCAN's structure, has (+3/+2) at 1.72 eV; (+2/+1) at 2.88 eV; (+1/0) not settled.", "At a charge of +3, it has 6 O at 1.79 to 1.92 Å. At a charge of +2, with one unpaired electron and 86% of the atoms' spin on one Co, it has 6 O at 1.80 to 2.05 Å.", "The defect's own relaxation in HSE06 gained 0.05 eV at +3, 0.05 eV at +2 and 0.08 eV at +1.", "At a charge of +3 the defect can capture an electron from the conduction-band bottom, which frees 2.33 eV. The atoms then move, by 1.6 amu^½ Å in mass-weighted distance, and give 1.33 eV to phonons, so the emission peaks at 1.00 eV. Of that relaxation, 0.30 eV is the correction for the cell's size, mostly for the ions' polarisation beyond it. The motion and its forces are only those within the cell. By the forces that set off that motion, the phonons' mean energy is 76 meV, and so the Huang–Rhys factor is 17. That makes the band 0.75 eV wide at half its height in the cold, and 0.79 eV at 300 K. The two states' parabolas cross 0.19 eV up, which is the classical barrier to capture without light. Any error in HSE06's gap passes into these energies. Stiff modes rule the phonons' mean energy, so the Huang–Rhys factor is a lower bound. This isn't the light of a transition within Co's own d or f shells, which wasn't calculated. This hybrid's light, as it's calculated here, wasn't checked against measurement.", "At a charge of +1 at least one starting structure didn't settle, or moved atoms too far out for this cell, and is left out. Where Co has a partly filled d or f shell, its levels are less sure, since its starting structures and spins come from semilocal functionals, and a hybrid too can misplace such a shell.", "HSE06 often makes so wide a gap too narrow, by a few tenths of an eV or, in the widest, by over 2 eV, so levels may lie further from one edge or both than is given, and one just inside the true gap may be missed."], "on DD-RSH-CAM": ["Our DFT code then relaxed the perfect cell and six of the defect's structures in DD-RSH-CAM, on the same lattice. The perfect cell's atoms moved by up to 0.01 Å, which gained 0.12 eV, and the defect's structures were given the same moves beforehand. The valence-band top and the gap of 5.19 eV are DD-RSH-CAM's by our DFT code for the crystal's own cell, whose atoms were relaxed likewise, but on a k-mesh and with its symmetry kept. That widened the gap by 0.04 eV. DD-RSH-CAM's share of exact exchange falls from 100% at short range to 25% at long range, which is the inverse of the crystal's electronic permittivity, and is half way between at 0.3 Å.", "At each structure's end our DFT code searched for a lower electronic state, with the net spin free. The atoms were held in that search, so it can miss a state that is lower only once they have moved. At a charge of +3 it found a state 0.04 eV lower, with a net moment of 0.0 μB, which isn't counted, since its own run didn't stay in it. At a charge of +2 the state that counts is that search's, with three unpaired electrons, and lies 0.76 eV below the state with one unpaired electron from which the search began, which is part of its gain on relaxing.", "At a charge of +2 the defect was also relaxed from the structure and spin that it has in HSE06, which gave no clearly lower state that it holds tightly. At a charge of +1 the defect was also relaxed from the structure and spin that it has in HSE06, which gave no clearly lower state that it holds tightly.", "With r²SCAN, VASP also relaxed the states that are stable or nearly so in a larger supercell, of 234 atoms whose images lie 13.5 Å apart, and corrected them likewise. That changed their energies by −0.01 eV at +3, −0.05 eV at +2 and −0.14 eV at +1. DD-RSH-CAM wasn't run in that cell, and its energies at those charges are given the same changes. Any other charge takes the change of the nearest one that was repeated.", "It isn't known whether the defect can turn negative.", "Counting from the valence-band top, the study from r²SCAN's energies, in HSE06's gap of 3.8 eV, has (+3/+2) at 1.72 eV; (+2/+1) at 2.88 eV; (+1/0) not settled. That puts (+3/+2) 2.03 eV and (+2/+1) 0.87 eV below HSE06's conduction-band bottom.", "At a charge of +3, it has 6 O at 1.79 to 1.92 Å. At a charge of +2, with three unpaired electrons and 90% of the atoms' spin on one Co, it has 6 O at 1.86 to 2.08 Å. At a charge of +1, with two unpaired electrons and 80% of the atoms' spin on one Co, it has 4 O at 1.84 to 1.98 Å and 1 Ge at 2.23 Å.", "The defect's own relaxation in DD-RSH-CAM gained 0.16 eV at +3, 0.90 eV at +2 and 0.40 eV at +1.", "Of that relaxation, 0.43 eV is the correction for the cell's size, mostly for the ions' polarisation beyond it. The motion and its forces are only those within the cell. By the forces that set off that motion, the phonons' mean energy is 52 meV, and so the Huang–Rhys factor is 41. That makes the band 0.79 eV wide at half its height in the cold, and 0.91 eV at 300 K. The two states' parabolas cross 0.72 eV up, which is the classical barrier to capture without light. Any error in DD-RSH-CAM's gap passes into these energies. Stiff modes rule the phonons' mean energy, so the Huang–Rhys factor is a lower bound. This isn't the light of a transition within Co's own d or f shells, which wasn't calculated. This hybrid's light, as it's calculated here, wasn't checked against measurement.", "At a charge of +1 at least one starting structure didn't settle, or moved atoms too far out for this cell, and is left out. Where Co has a partly filled d or f shell, its levels are less sure, since its starting structures and spins come from semilocal functionals, and a hybrid too can misplace such a shell.", "In our tests on oxides of Zn, Cd or main-group metals, DD-RSH-CAM's gap was usually wider than the measured one, in nine of them by 0.7 eV on average. So this gap may be too wide, and levels may lie nearer one edge or both than is given."]}, "run_times": ["HSE06 single point, with a search for lower states, in our DFT code, 2 runs (96 to 97 atoms): 416 to 1,401 s each on 8 vCPUs (AMD EPYC, Intel Xeon).", "HSE06 relaxation, with a search for lower states, in our DFT code, 7 runs (96 to 97 atoms): 281 to 3,492 s each on 8 vCPUs (AMD EPYC, Intel Xeon).", "HSE06 band edges of the host in our DFT code (6 atoms): 5 s on 16 vCPUs (AMD EPYC).", "HSE06 relaxation of the host's own cell in our DFT code (6 atoms): 18 s on 8 vCPUs (AMD EPYC).", "HSE06 band edges of the host in our DFT code (6 atoms): 11 s on 8 vCPUs (AMD EPYC).", "DD-RSH-CAM single point, with a search for lower states, in our DFT code, 2 runs (96 to 97 atoms): 775 to 1,502 s each on 8 vCPUs (Intel Xeon).", "DD-RSH-CAM relaxation, with a search for lower states, in our DFT code, 7 runs (96 to 97 atoms): 439 to 28,762 s each on 8 vCPUs (AMD EPYC, Intel Xeon).", "DD-RSH-CAM band edges of the host in our DFT code (6 atoms): 8 s on 16 vCPUs (AMD EPYC).", "DD-RSH-CAM relaxation of the host's own cell in our DFT code (6 atoms): 23 s on 8 vCPUs (AMD EPYC).", "DD-RSH-CAM band edges of the host in our DFT code (6 atoms): 26 s on 8 vCPUs (AMD EPYC).", "HSE06 single point of a reference in our DFT code (2 atoms): 372 s on 8 vCPUs (AMD EPYC).", "r²SCAN single point, with a search for lower states, in our DFT code, 4 runs (96 to 97 atoms): 86 to 431 s each on 8 vCPUs (AMD EPYC, Intel Xeon).", "r²SCAN single point of a reference in our DFT code (2 atoms): 17 s on 8 vCPUs (AMD EPYC).", "G₀W₀ of the host in our DFT code (6 atoms): 15 s on 16 vCPUs (Intel Xeon).", "G₀W₀ of a doped supercell in our DFT code (97 atoms): 228 s on 16 vCPUs (Intel Xeon)."]}